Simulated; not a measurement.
{"formula": "HgRh2Se4", "space_group": "Fd-3m", "property": "band gap", "method": {"name": "HSE06, without phonons or spin–orbit coupling, but for the values that name the coupling", "program": "dft", "known_error": "In our tests on 13 compounds of Ru, Rh or Os without moments, to which it gave under 2.3 eV, HSE06's gap was always wider than the measured one, by 0.35 eV on average."}, "notes": ["HSE06's band edges were sought on its k-mesh, at points where the ground state's bands lie at or near their edges, and where its own levels pointed to a narrower gap. So a place that symmetry doesn't fix is usually taken from those bands, and is only rough.", "The change that spin–orbit coupling makes to the gap is from HSE06 made self-consistent with it.", "Coordinates of k are in the reciprocal axes of the conventional cell."], "structure": {"origin_choice": 2, "cell": {"a": 10.717}, "sites": [["Hg", "8a", 0.125, 0.125, 0.125], ["Rh", "16d", 0.5, 0.5, 0.5], ["Se", "32e", 0.268, 0.268, 0.268]], "relaxed_in": "r²SCAN", "starting_structure": "a calculated one, made by putting other elements into a structure from the Materials Project or the Crystallography Open Database and relaxing it with the learned potential PET-OMat"}, "values": {"band_gap_eV": 0.95, "gap_type": "indirect", "valence_top_at": "Γ", "conduction_bottom_at": "near k = (0.77, 0, 0)", "least_direct_gap_eV": 1.14, "least_direct_gap_at": "near k = (0.71, 0, 0)", "band_gap_with_spin_orbit_eV": 0.79, "least_direct_gap_with_spin_orbit_eV": 1.01}, "ground_state": {"method": "r²SCAN", "program": "dft", "energy_above_hull_meV_per_atom": 2, "band_gap_eV": 0.41, "band_gap_with_spin_orbit_eV": 0.32, "magnetic_order": "none"}, "notes_on_the_results": {"notes": ["The coupling changes the ground state's gap by at most a third, and on average narrows its direct gaps by under a third of the least one, so the bands are taken not to be inverted by it."]}, "run_times": {"this_property": ["HSE06 single point with band energies, 2 runs (14 atoms): 63 s (4×4×4 k-mesh, bands at 2 k-points) and 95 s (3×3×3 k-mesh, bands at 6 k-points) on 16 vCPUs (Intel Xeon).", "HSE06 single point, 2 runs (14 atoms): 34 s (3×3×3 k-mesh) and 37 s (4×4×4 k-mesh) on 16 vCPUs (Intel Xeon).", "HSE06+SOC single point with band energies (14 atoms, 4×4×4 k-mesh, bands at 2 k-points): 4.5 min on 32 vCPUs (Intel Xeon).", "Together these used 3.4 vCPU-hours."]}}